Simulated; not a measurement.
{"formula": "Y3Pd2Ga9", "space_group": "Immm", "property": "Bader charges", "method": {"name": "r²SCAN, with Bader's analysis of the density", "program": "our DFT code", "known_error": "In our tests on over 100 crystals, our DFT code's and VASP's mean charges of an element differed by 0.01 e in the median, and by about 0.3 e at most, in perchlorates, where our DFT code's match a calculation with all the electrons."}, "notes": ["Sites are numbered by element in the order of the structure's list, and are given only where an element's atoms differ by 0.05 e or more.", "A Bader charge is not an oxidation state: in a salt it's usually smaller, and in an alloy it also counts how the atoms share the space.", "Our own script averages the atoms' charges, and gives any maximum of the density on a bond between two like atoms of a non-metal or metalloid to those atoms.", "Electrons between the atoms, as in an electride, count as an atom's unless the density has a maximum there."], "structure": {"cell": {"a": 4.244, "b": 9.478, "c": 12.505}, "sites": [["Y", "2a", 0, 0, 0], ["Y", "4i", 0, 0, 0.3038], ["Pd", "4h", 0, 0.1922, 0.5], ["Ga", "2d", 0.5, 0, 0.5], ["Ga", "8l", 0, 0.2806, 0.1373], ["Ga", "8l", 0, 0.3674, 0.3425]], "relaxed_in": "r²SCAN", "starting_structure": "a calculated one, made by putting other elements into a structure from the Materials Project or the Crystallography Open Database and relaxing it with the learned potential PET-OMat"}, "values": {"mean_charges_e": {"Y": 1.62, "Pd": -0.86, "Ga": -0.35}, "charges_of_unlike_sites_e": {"Ga1": -0.07, "Ga2": -0.31, "Ga3": -0.46}, "mean_basin_volumes_Å3": {"Y": 15.8, "Pd": 20.0, "Ga": 18.2}}, "ground_state": {"method": "r²SCAN", "program": "our DFT code", "energy_above_hull_meV_per_atom": 0, "magnetic_order": "none"}, "run_times": {"this_property": ["Our DFT code, r²SCAN single point with Bader charges (14 atoms, 400 k-points): 18 s on 16 vCPUs (AMD EPYC)."]}}